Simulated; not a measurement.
{"formula": "Ba2NiAuN", "space_group": "P4/mmm", "property": "orbital make-up of the electronic states", "method": {"name": "r²SCAN, with Löwdin's projections of the states", "program": "our DFT code", "known_error": "In our tests on 61 crystals, our DFT code and VASP agreed within 0.05 eV on a centre and 1 point on a share nine times in ten, but another choice of orbitals often changes a share by 10 to 60% of itself, and typically moves a centre by 0.1 eV, or by 0.3 for an early metal's d and 0.7 for a metal's p."}, "notes": ["Our DFT code projects the states on free atoms' orbitals, made orthogonal by Löwdin's method, and our own script averages over energy, so counts and shares are approximate.", "A shell's centre is the mean energy of the middle 80% of its filled states, over all its element's atoms, and its marks are the means around their 10% and 90% points. Its count includes its share of the bonds, so a formally empty shell has one too.", "What a shell has below the lowest energy that is counted, as in the 2s bands of N, O and F, is left out, so its count can be short.", "Energies are from the Fermi level, and states are counted down to −12 eV, or −17 for Ba 5p. A shell may have gaps between its marks, so its centre is a mean and needn't be a level. Weight in a distant band can pull a mark far out, and the centre too.", "Densities of states are of both spins, and are converged to about 5%, except beside narrow peaks and in dips. Those at the Fermi level are averaged over about 0.1 eV, so beside a steep edge they take in its tail.", "The rest of the states lies in shells that aren't named, such as most elements' outer s, or in no orbital, as between the atoms. Most metals' empty p shells aren't projected on, so their neighbours' counts and shares take in part of that weight.", "The empty d shell of Ba is projected on for the shares, and not for the counts.", "The d shell of Ba is wide enough to take in part of the neighbours' states, so its weight at the Fermi level can be too high.", "These states are calculated without spin–orbit coupling, which would split Au 5d and Ba 5p."], "values": {"filled_shells": {"Ba 5p": {"electrons_per_atom": 6.0, "centre_eV": -13.99, "lower_mark_eV": -14.9, "upper_mark_eV": -13.3}, "Ni 3d": {"electrons_per_atom": 8.7, "centre_eV": -2.25, "lower_mark_eV": -4.4, "upper_mark_eV": -1.3}, "Au 5d": {"electrons_per_atom": 9.8, "centre_eV": -4.84, "lower_mark_eV": -5.1, "upper_mark_eV": -4.5}, "N 2p": {"electrons_per_atom": 4.5, "centre_eV": -3.81, "lower_mark_eV": -5.9, "upper_mark_eV": -1.2}}, "states_at_the_fermi_level_per_eV_per_atom": 0.44, "mean_states_per_eV_per_atom_in_ranges_from_the_fermi_level": {"−1.5 to 0 eV": 0.36, "−0.3 to 0 eV": 0.43, "0 to 0.3 eV": 0.6, "0 to 1.5 eV": 0.67}, "shares_at_the_fermi_level_percent": {"Ba 5d": 39, "Ni 3d": 26, "N 2p": 13, "Au 5d": 1, "the rest": 21}, "states_at_the_fermi_level_per_eV_per_atom_of_its_element": {"Ba 5d": 0.43, "Ni 3d": 0.57, "Au 5d": 0.024, "N 2p": 0.28}}, "structure": {"cell": {"a": 5.756, "c": 3.569}, "sites": [["Ba", "2e", 0, 0.5, 0.5], ["Ni", "1a", 0, 0, 0], ["Au", "1c", 0.5, 0.5, 0], ["N", "1b", 0, 0, 0.5]], "relaxed_in": "r²SCAN", "starting_structure": "a calculated one from the Alexandria database"}, "ground_state": {"method": "r²SCAN", "program": "our DFT code", "energy_above_hull_meV_per_atom": 32, "magnetic_order": "none"}, "notes_on_the_results": {"notes": ["Within 1.5 eV of the Fermi level the density of states, per eV and atom and averaged over about 0.1 eV, is highest (0.94) at +0.55 eV. Within 1.5 eV of the Fermi level it is lowest (0.25) at −1.35 eV."]}, "run_times": {"this_property": ["Our DFT code, r²SCAN single point with density of states, 2 runs (5 atoms, 360 k-points, 2,592-point k-mesh for the density of states): 75 s to 1.9 min each on 4 vCPUs (Intel Xeon).", "Of these, the runs added for the analysis of the shells (methods run: r²SCAN) used 5.0 vCPU-minutes.", "Of these, the runs added for the analysis of the Fermi level (methods run: r²SCAN) used 7.4 vCPU-minutes.", "A calculation may also rest on runs that weren't added for it."]}}